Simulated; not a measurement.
{"formula": "Ca2CrN3", "space_group": "P-1", "property": "elastic stiffness", "method": {"name": "r²SCAN, from the stresses under strains of about 1% with the atoms relaxed, at 0 K", "program": "dft", "known_error": "In our tests of r²SCAN on semiconductors and insulators without moments, the bulk modulus was typically 6% from the measured one (167 crystals), and the shear modulus 4%, mostly too high (57)."}, "notes": ["The constants are the independent ones, in Voigt's notation, with x along a and y in the plane of a and b.", "The first three moduli are a polycrystal's, as Hill's means of Reuss's and Voigt's bounds, and they give the sound speeds and the Debye temperature. The hydrostatic bulk modulus is a single crystal's, in the limit of zero pressure. The minimum conductivity is Cahill's estimate of what vibrations alone would carry in the same solid fully disordered, at high temperature, and isn't the crystal's.", "An elastically stable crystal can still have unstable vibrations."], "structure": {"cell": {"a": 5.528, "b": 5.698, "c": 6.299, "alpha": 72.66, "beta": 67.86, "gamma": 63.79}, "sites": [["Ca", "2i", 0.0883, 0.186, 0.1749], ["Ca", "2i", 0.3436, 0.5522, 0.301], ["Cr", "2i", 0.3546, 0.0592, 0.6885], ["N", "2i", 0.1083, 0.3658, 0.7456], ["N", "2i", 0.3093, 0.9001, 0.4922], ["N", "2i", 0.406, 0.8289, 0.9248]], "relaxed_in": "r²SCAN", "starting_structure": "a measured one from the Crystallography Open Database"}, "values": {"bulk_modulus_GPa": 110, "shear_modulus_GPa": 54.4, "young_modulus_GPa": 140, "poisson_ratio": 0.29, "elastically_stable": true, "elastic_constants_GPa": {"C11": 134, "C12": 67.9, "C13": 74.5, "C22": 232, "C23": 75.9, "C33": 223, "C44": 74.5, "C55": 45.6, "C66": 48.6, "C14": 0.3, "C15": -8.8, "C16": -13.9, "C24": 2.0, "C25": -0.2, "C26": 4.2, "C34": 16.2, "C35": 3.9, "C36": 6.3, "C45": -2.5, "C46": -2.4, "C56": -8.7}, "density_g_per_cm3": 3.55, "hydrostatic_bulk_modulus_GPa": 105, "bulk_modulus_bounds_GPa": [105, 114], "shear_modulus_bounds_GPa": [50.3, 58.5], "universal_anisotropy_index": 0.89, "bulk_over_shear_modulus": 2.01, "young_moduli_along_x_y_z_GPa": [90.9, 188, 165], "linear_compressibilities_along_x_y_z_per_TPa": [5.58, 2.04, 1.9], "longitudinal_sound_speed_km_per_s": 7.16, "transverse_sound_speed_km_per_s": 3.91, "mean_sound_speed_km_per_s": 4.36, "debye_temperature_K": 545, "minimum_lattice_thermal_conductivity_W_per_m_K": 1.5}, "ground_state": {"method": "r²SCAN", "program": "dft", "energy_above_hull_meV_per_atom": 0, "magnetic_order": "none"}, "notes_on_the_results": {"notes": ["The remaining notes are on the crystal's structure and ground state.", "At its size, the gap in r²SCAN is typically 20 to 40% too narrow, by our tests, and can be under half the real one."]}, "run_times": {"this_property": ["r²SCAN relaxation in a fixed cell for the elastic constants, 13 runs (12 atoms, 120 k-points): from 10 s (3 steps) to 54 s (7 steps) on 16 vCPUs, summing to 6.8 min."]}}